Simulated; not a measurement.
{"material": "amorphous SiO₂/largely crystalline HfO₂ with an oxide layer of Yb", "family": "dipole layers between amorphous silica and largely crystalline hafnia", "design": {"dopant": "Yb", "codopant": null, "share": 50}, "added_cations_1e14_per_cm2": {"Yb": 7.26}, "method": "Learned potentials made this structure. NEP89 quenched the two films, and PET-MAD relaxed them, and then, with every mass set to 25 u, melted the middle of the stack at 5000 K, held it at 3200 K for 4.5 ps, cooled it to 1400 K in 9 ps and then to 100 K, and relaxed it. r²SCAN in VASP at 420 eV (PAW, Γ point, dipole correction) then relaxed it for up to 12 steps, towards 0.12 eV/Å. Atoms tagged 0 stayed where the potentials put them, and those tagged 2 moved as one body. A threshold shift is the vacuum step of a blank, which is the same stack with a layer of HfO₂, less this stack's. The learned potential is poor for open 4f shells, so it melted Lu in place of Yb, and only the DFT relaxation tells the two apart. There Yb is trivalent, with its 4f electrons held in the core, so their levels are left out of the gap. Our DFT code has no PAW file of Eu, Gd or Yb with 4f in the core, so VASP calculated these cells. The undoped ones are our DFT code's.", "check_against_measurements": "This method missed its check: for six elements, differences between mean shifts were 0.32 V off, where 0.25 was allowed and predicting no change gives 0.44. That supports a large change's direction, and not its size. The other quantities are unchecked. No measured shift was compared for Yb.", "limits": "There is no silicon channel, gate metal or fixed charge, and the layer was put at the interface by hand. The potentials have no explicit long-range electrostatics. PET-MAD's energies favour large dipoles more than r²SCAN's do, so it probably exaggerates differences between layers. The slab's free faces can set its gap. The melt's height is fixed by an assumed volume for each oxide, which the added thickness mostly repeats.", "note": "This is one small glass. Its step scatters from glass to glass by 0.6 to 1.2 V, depending on the layer, so only the mean of many is a prediction. A state's shares are of its weight inside VASP's PAW spheres, and another division would give other shares.", "zero_of_the_shifts": "The blank only adds HfO₂ to HfO₂, which should shift nothing, yet its vacuum step lies 0.26 ± 0.05 V from that of the stack with no layer, for an unknown cause. So the zero of these shifts is unsure by about that much, and those from the blank were mostly more negative than the measured ones.", "threshold_shift_of_all_cells_V": {"mean": -0.272, "standard_error": 0.088, "cells": 127, "mean_from_the_stack_with_no_layer": -0.004}, "r2SCAN": {"vacuum_step_hafnia_less_silica_eV": -0.56, "slab_gap_eV": 4.057, "highest_filled_state_shares": {"O": 0.79, "Si": 0.0, "Hf": 0.03, "Yb": 0.17}, "lowest_empty_state_shares": {"O": 0.16, "Si": 0.01, "Hf": 0.77, "Yb": 0.05}, "threshold_shift_V": -0.999, "largest_force_left_eV_per_angstrom": 0.365, "dopants": {"Yb": {"effective_coordination_number": 5.22, "oxygen_bond_angstrom": 2.194, "share_of_its_oxygens_on_Si": 0.5, "share_of_its_oxygens_on_Hf": 0.53}}, "Si_O_Si_bridges": 42, "oxygens_on_one_Si": 12, "O_O_bonds": 0}, "structure_from_the_learned_potentials": {"cell_angstrom": [10.5, 10.5, 29.0], "elements": "O O Si O O O O Si Si O O Si O O O Si O O Si Si Si O O Si O O O Si O O Si Si O O O O O Si Si O O O Si Si O O Si O O Si O O O O O O O O O Si O Si Si O O O O Si Si O O Si O Hf O Hf O Hf Hf O O Hf Hf O O O O Hf O O O O O O O Hf O Hf O Hf O Hf O O Hf O O Hf O O O Hf O Hf O O O O O Hf O O O Hf O O O O Hf Hf O Hf Hf Hf O O O Hf O O O O O Hf Yb O Yb Yb O Yb O Yb O O O Yb Yb Yb O O O O O O", "tags": "01110100010100111001001000001100110001001010111011101010000110101111011111221112112122221122211211111212211122222222111112111212122112122221122211111111111111111111", "positions_angstrom": [[2.293, 9.936, 7.11], [7.658, 0.339, 10.14], [4.438, 5.84, 11.28], [5.673, 4.898, 10.668], [10.026, 10.475, 7.316], [10.269, 0.113, 11.18], [7.614, 9.796, 6.007], [3.198, 8.731, 6.516], [0.568, 2.601, 8.584], [3.827, 1.999, 12.481], [9.346, 1.275, 5.219], [3.744, 1.325, 11.035], [1.461, 1.271, 8.591], [9.196, 4.045, 5.35], [3.24, 2.268, 16.877], [6.177, 6.166, 9.695], [8.292, 10.047, 12.679], [6.15, 9.936, 8.162], [1.002, 10.329, 8.01], [8.311, 6.06, 11.556], [3.392, 6.002, 7.392], [3.493, 7.612, 7.669], [5.906, 8.677, 14.362], [0.441, 7.893, 5.716], [5.853, 1.203, 6.201], [0.282, 7.858, 7.358], [1.754, 5.787, 7.459], [6.083, 5.442, 6.658], [9.447, 7.287, 11.714], [5.04, 0.461, 10.502], [0.398, 6.431, 8.168], [9.341, 2.633, 6.14], [9.036, 4.61, 11.407], [3.597, 2.509, 9.92], [2.081, 8.043, 5.444], [0.166, 2.857, 7.042], [4.703, 9.292, 6.034], [3.05, 3.952, 9.528], [6.062, 10.117, 6.546], [10.09, 9.16, 5.135], [5.873, 8.878, 17.122], [6.029, 2.026, 8.662], [0.651, 6.355, 14.361], [9.2, 10.286, 5.91], [0.986, 9.38, 9.302], [1.518, 3.803, 9.094], [1.17, 9.891, 10.816], [9.614, 5.577, 7.572], [8.776, 1.993, 11.972], [5.995, 7.905, 15.801], [9.851, 2.667, 9.676], [6.267, 6.156, 8.101], [4.039, 6.266, 12.751], [4.55, 5.86, 6.191], [0.374, 9.542, 14.403], [10.116, 6.56, 5.204], [7.469, 5.895, 5.885], [5.995, 3.833, 6.662], [8.076, 2.392, 7.119], [6.214, 0.554, 9.385], [4.914, 7.084, 10.284], [9.087, 5.544, 5.996], [9.754, 3.148, 11.261], [3.85, 4.76, 8.362], [1.357, 8.468, 11.6], [3.088, 4.931, 10.864], [2.474, 0.282, 11.079], [0.514, 7.101, 11.361], [6.465, 2.39, 7.144], [0.661, 3.1, 12.01], [0.559, 6.556, 9.797], [8.667, 0.44, 11.402], [5.985, 7.052, 19.404], [0.524, 1.356, 19.464], [4.668, 0.535, 21.856], [8.159, 1.796, 23.435], [8.34, 5.272, 18.195], [1.501, 9.988, 15.954], [1.515, 8.824, 18.919], [6.406, 2.948, 23.864], [4.596, 4.993, 17.562], [8.617, 3.323, 18.648], [9.906, 4.382, 22.332], [7.089, 2.505, 17.643], [4.667, 5.784, 21.85], [9.912, 0.506, 23.809], [1.156, 0.54, 21.851], [4.662, 7.044, 23.432], [8.422, 8.135, 18.937], [5.592, 1.913, 15.572], [9.915, 8.197, 23.862], [8.163, 8.512, 22.048], [4.664, 8.511, 22.043], [9.856, 4.458, 20.187], [10.444, 2.791, 18.014], [4.66, 1.796, 23.435], [6.583, 4.678, 20.214], [4.804, 8.756, 18.927], [2.918, 3.486, 14.673], [4.988, 3.048, 17.268], [4.955, 0.42, 18.33], [1.157, 1.797, 23.434], [2.326, 1.99, 19.875], [1.156, 3.264, 22.042], [1.159, 7.047, 23.428], [8.965, 1.658, 19.784], [0.299, 8.557, 17.093], [8.848, 8.564, 16.962], [6.416, 0.506, 23.806], [4.659, 3.258, 22.04], [2.909, 5.755, 23.794], [9.912, 9.634, 22.335], [8.155, 5.79, 21.851], [2.908, 4.377, 22.33], [8.157, 3.263, 22.044], [1.151, 5.788, 21.848], [4.666, 7.0, 15.693], [3.149, 9.676, 20.063], [6.327, 9.659, 20.2], [4.121, 1.304, 19.905], [3.525, 7.062, 19.06], [2.91, 8.194, 23.86], [2.891, 4.673, 20.258], [7.84, 6.312, 19.733], [0.624, 7.158, 19.445], [6.41, 5.755, 23.808], [1.18, 0.2, 18.052], [6.41, 8.196, 23.865], [4.707, 5.325, 19.588], [6.415, 9.63, 22.338], [8.168, 0.539, 21.853], [1.098, 5.306, 19.579], [8.258, 10.173, 19.75], [6.408, 4.381, 22.334], [10.24, 9.849, 20.133], [9.907, 2.948, 23.862], [2.91, 0.505, 23.802], [8.161, 7.044, 23.436], [2.908, 2.946, 23.86], [4.851, 3.025, 19.276], [2.02, 7.073, 14.963], [1.162, 8.514, 22.038], [9.906, 5.756, 23.804], [2.913, 9.63, 22.335], [2.141, 4.219, 12.938], [1.039, 6.186, 12.628], [1.421, 3.304, 16.293], [9.646, 0.573, 14.211], [7.508, 7.34, 15.907], [3.002, 6.521, 16.954], [0.711, 4.772, 14.684], [8.106, 8.097, 13.75], [0.741, 1.352, 15.477], [7.35, 6.368, 12.772], [8.377, 10.405, 17.827], [3.772, 8.01, 14.006], [3.784, 1.602, 14.598], [6.637, 0.485, 16.706], [3.172, 10.0, 14.805], [8.303, 9.934, 15.436], [9.794, 7.112, 14.637], [2.876, 8.743, 17.397], [7.683, 6.492, 10.119], [1.593, 5.066, 17.653]]}, "structure_after_r2SCAN": {"cell_angstrom": [10.5, 10.5, 29.0], "elements": "O O Si O O O O Si Si O O Si O O O Si O O Si Si Si O O Si O O O Si O O Si Si O O O O O Si Si O O O Si Si O O Si O O Si O O O O O O O O O Si O Si Si O O O O Si Si O O Si O Hf O Hf O Hf Hf O O Hf Hf O O O O Hf O O O O O O O Hf O Hf O Hf O Hf O O Hf O O Hf O O O Hf O Hf O O O O O Hf O O O Hf O O O O Hf Hf O Hf Hf Hf O O O Hf O O O O O Hf Yb O Yb Yb O Yb O Yb O O O Yb Yb Yb O O O O O O", "tags": "01110100010100111001001000001100110001001010111011101010000110101111011111221112112122221122211211111212211122222222111112111212122112122221122211111111111111111111", "positions_angstrom": [[2.293, 9.936, 7.11], [7.691, 0.357, 10.112], [4.494, 5.733, 11.263], [5.737, 4.827, 10.617], [10.026, 10.475, 7.316], [10.31, 0.098, 11.163], [7.614, 9.796, 6.007], [3.198, 8.731, 6.516], [0.568, 2.601, 8.584], [3.846, 2.0, 12.407], [9.346, 1.275, 5.219], [3.759, 1.299, 10.979], [1.461, 1.271, 8.591], [9.196, 4.045, 5.35], [3.45, 2.102, 16.738], [6.227, 6.135, 9.695], [8.339, 9.991, 12.621], [6.15, 9.936, 8.162], [1.002, 10.329, 8.01], [8.346, 6.008, 11.538], [3.392, 6.002, 7.392], [3.493, 7.612, 7.669], [6.02, 8.543, 14.299], [0.441, 7.893, 5.716], [5.853, 1.203, 6.201], [0.282, 7.858, 7.358], [1.754, 5.787, 7.459], [6.083, 5.442, 6.658], [9.481, 7.239, 11.727], [5.066, 0.426, 10.491], [0.398, 6.431, 8.168], [9.341, 2.633, 6.14], [9.072, 4.571, 11.393], [3.602, 2.45, 9.832], [2.081, 8.043, 5.444], [0.166, 2.857, 7.042], [4.703, 9.292, 6.034], [3.057, 3.906, 9.493], [6.062, 10.117, 6.546], [10.09, 9.16, 5.135], [5.987, 8.596, 17.023], [6.029, 2.026, 8.662], [0.758, 6.305, 14.348], [9.2, 10.286, 5.91], [0.993, 9.362, 9.284], [1.522, 3.801, 9.073], [1.2, 9.856, 10.8], [9.614, 5.577, 7.572], [8.83, 1.965, 11.967], [6.111, 7.663, 15.685], [9.856, 2.65, 9.67], [6.267, 6.156, 8.101], [4.073, 6.084, 12.745], [4.55, 5.86, 6.191], [0.53, 9.418, 14.275], [10.116, 6.56, 5.204], [7.469, 5.895, 5.885], [5.995, 3.833, 6.662], [8.076, 2.392, 7.119], [6.24, 0.556, 9.38], [4.96, 7.027, 10.32], [9.087, 5.544, 5.996], [9.804, 3.12, 11.262], [3.85, 4.76, 8.362], [1.393, 8.432, 11.569], [3.137, 4.858, 10.831], [2.507, 0.245, 11.03], [0.552, 7.062, 11.362], [6.465, 2.39, 7.144], [0.73, 3.102, 11.967], [0.572, 6.528, 9.793], [8.705, 0.424, 11.375], [6.238, 6.811, 19.324], [0.732, 1.146, 19.324], [4.879, 0.297, 21.669], [8.371, 1.558, 23.248], [8.516, 5.01, 18.004], [1.658, 9.79, 15.854], [1.686, 8.632, 18.783], [6.617, 2.71, 23.677], [4.842, 4.803, 17.407], [8.78, 3.077, 18.515], [10.117, 4.144, 22.146], [7.287, 2.248, 17.475], [4.878, 5.546, 21.664], [10.124, 0.268, 23.622], [1.368, 0.302, 21.665], [4.873, 6.806, 23.245], [8.666, 7.852, 18.769], [5.756, 1.682, 15.435], [10.127, 7.959, 23.675], [8.374, 8.274, 21.862], [4.876, 8.273, 21.857], [10.01, 4.272, 20.029], [10.657, 2.622, 17.938], [4.872, 1.558, 23.248], [6.82, 4.403, 20.037], [5.033, 8.511, 18.849], [3.081, 3.389, 14.616], [5.211, 2.868, 17.113], [5.149, 0.168, 18.196], [1.369, 1.559, 23.247], [2.537, 1.778, 19.729], [1.368, 3.026, 21.856], [1.37, 6.809, 23.242], [9.16, 1.38, 19.581], [0.439, 8.427, 16.988], [9.018, 8.282, 16.774], [6.628, 0.268, 23.62], [4.871, 3.02, 21.853], [3.12, 5.517, 23.607], [10.124, 9.396, 22.149], [8.367, 5.552, 21.665], [3.12, 4.139, 22.143], [8.368, 3.025, 21.858], [1.363, 5.55, 21.662], [4.786, 6.772, 15.502], [3.345, 9.436, 19.919], [6.556, 9.423, 20.045], [4.323, 1.094, 19.734], [3.815, 6.839, 18.891], [3.121, 7.956, 23.673], [3.115, 4.466, 20.084], [8.083, 6.043, 19.563], [0.923, 6.894, 19.24], [6.622, 5.517, 23.621], [1.394, 0.029, 17.908], [6.621, 7.958, 23.679], [4.941, 5.107, 19.429], [6.627, 9.392, 22.151], [8.379, 0.301, 21.667], [1.309, 5.037, 19.426], [8.479, 9.89, 19.572], [6.62, 4.143, 22.148], [10.462, 9.606, 19.956], [10.119, 2.71, 23.675], [3.121, 0.267, 23.616], [8.373, 6.806, 23.249], [3.12, 2.708, 23.673], [5.055, 2.801, 19.094], [2.136, 7.03, 14.906], [1.373, 8.276, 21.851], [10.118, 5.518, 23.617], [3.124, 9.392, 22.148], [2.264, 4.17, 12.922], [1.094, 6.143, 12.608], [1.608, 3.149, 16.204], [9.798, 0.444, 14.167], [7.615, 7.101, 15.764], [3.198, 6.328, 16.843], [0.852, 4.721, 14.66], [8.202, 8.033, 13.681], [0.924, 1.192, 15.391], [7.363, 6.312, 12.732], [8.482, 10.1, 17.664], [3.891, 7.92, 13.905], [3.91, 1.483, 14.515], [6.744, 0.215, 16.574], [3.317, 9.876, 14.692], [8.451, 9.694, 15.296], [9.895, 7.059, 14.673], [2.998, 8.524, 17.253], [7.74, 6.457, 10.092], [1.834, 4.849, 17.526]]}, "run_times": ["melt and quench of 2 cells with the learned potential PET-MAD, 64 runs (164 atoms): 2,050 to 5,884 s each on 4 vCPUs (AMD EPYC, Intel Xeon).", "r²SCAN relaxation in VASP, 128 runs (164 atoms): 921 to 14,231 s each on 16 vCPUs (AMD EPYC, Intel Xeon).", "HSE06 single point in VASP, 4 runs (164 atoms): 1,206 to 1,840 s each on 16 vCPUs (AMD EPYC)."]}